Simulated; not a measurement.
{"formula": "NiPd5Cu4", "space_group": "P4/mmm", "property": "relaxed structure and formation energy", "method": {"name": "r²SCAN", "program": "dft", "known_error": "On magnetic metals in our tests, it missed measured formation enthalpies by 0.08 eV per atom and volumes by 2% on average. Its competing phases and elements may have used any of our builds. Put on one zero, their energies agreed within 0.13 meV per atom in nine of ten, but about one magnetic run in fifty ended in another state."}, "notes": ["A learned potential took the relaxation's first steps, and DFT finished it. No distortion of lower symmetry was looked for, except any that an order of spins or orbitals brings, so the crystal may be unstable against one.", "The hull is built from a list of measured and predicted phases of these elements, in the same method. Most of those were relaxed by a learned potential and then loosely by DFT, which in a few left the potential's cell as it was.", "In our tests the cohesive energies of 22 transition metals missed by 0.4 eV per atom on average, and a compound carries its elements' errors in proportion.", "The states at the Fermi level are averaged over about 0.1 eV.", "A label such as Pd1 counts that element's sites, in the structure's order.", "The formation energy is relative to ferromagnetic fcc Ni, fcc Pd (ferromagnetic in r²SCAN, unlike the real metal; the moments lower that metal by about 10 meV per Pd atom) and fcc Cu.", "Our list of phases has no other structure of this formula, so none was compared.", "r²SCAN can give a metal moments that are too large, or that the real one lacks, and can choose the wrong order."], "caution": "Some of these results are doubtful; see the notes after them.", "values": {"formation_energy_eV_per_atom": -0.091, "energy_above_hull_meV_per_atom": 10, "cohesive_energy_eV_per_atom": 4.16, "band_gap_eV": 0.0, "states_at_fermi_level_per_eV_per_atom": 0.46, "unenhanced_sommerfeld_coefficient_mJ_per_K2_per_mol_of_atoms": 1.09, "density_g_per_cm3": 10.65, "volume_Å3_per_atom": 13.18, "magnetic_order": "antiferromagnetic", "kind_of_order_is_decided_in_this_method": false, "net_moment_μB_per_formula_unit": 0.0, "dimensions_of_bonding": 3, "is_polar": false, "nearest_neighbours_Å": {"Ni–Pd": 2.56, "Pd–Cu": 2.57}, "neighbours": {"Ni": "8 Pd at 2.56 Å, 4 Ni at 2.96 Å and 2 Cu at 3.00 Å", "Pd1": "8 Cu at 2.58 Å and 6 Pd (4 at 2.96 and 2 at 3.02 Å)", "Pd2": "4 Ni at 2.56 Å, 4 Cu at 2.59 Å and 6 Pd (1 at 2.95, 4 at 2.96 and 1 at 3.02 Å)", "Pd3": "8 Cu (4 at 2.57 and 4 at 2.58 Å) and 6 Pd (4 at 2.96 and 2 at 3.02 Å)", "Cu1": "8 Pd (4 at 2.57 and 4 at 2.59 Å), 5 Cu (4 at 2.96 and 1 at 3.01 Å) and 1 Ni at 3.00 Å", "Cu2": "8 Pd at 2.58 Å and 6 Cu (4 at 2.96 and 2 at 3.01 Å)"}, "lowest_mixture_of_other_formulas": [{"formula": "PdCu", "space_group": "Pm-3m", "share_of_atoms": 0.8, "formation_energy_eV_per_atom": -0.124, "structure_is_from": "the Materials Project"}, {"formula": "NiPd3", "space_group": "P4/mmm", "share_of_atoms": 0.133, "formation_energy_eV_per_atom": -0.023, "structure_is_by_analogy": true}, {"formula": "Ni", "share_of_atoms": 0.067}], "energy_above_that_mixture_meV_per_atom": 10}, "structure": {"cell": {"a": 2.961, "c": 15.032}, "sites": [["Ni", "1a", 0, 0, 0], ["Pd", "1d", 0.5, 0.5, 0.5], ["Pd", "2h", 0.5, 0.5, 0.0981], ["Pd", "2h", 0.5, 0.5, 0.2993], ["Cu", "2g", 0, 0, 0.1997], ["Cu", "2g", 0, 0, 0.3999]], "relaxed_in": "r²SCAN", "before_relaxation": {"source": "a calculated one from the Alexandria database", "space_group": "P4/mmm", "cell": {"a": 3.001, "c": 15.18}, "sites": [["Ni", "1a", 0, 0, 0], ["Pd", "1d", 0.5, 0.5, 0.5], ["Pd", "2h", 0.5, 0.5, 0.0979], ["Pd", "2h", 0.5, 0.5, 0.2989], ["Cu", "2g", 0, 0, 0.199], ["Cu", "2g", 0, 0, 0.3997]]}}, "notes_on_the_results": {"notes": ["The relaxed crystal is itself among the listed phases, one from Alexandria.", "The magnetic order is undecided, since the lowest states are too close to rank with confidence."]}, "run_times": {"relaxation_and_ground_state": ["The learned potential PET-OMat, first guess at the structure, which DFT may not use (10 atoms): 10 s on 4 vCPUs (AMD EPYC).", "r²SCAN single point (10 atoms, 64 k-points, spin-polarised): 21 s on 4 vCPUs (AMD EPYC).", "r²SCAN single point, 5 runs (spin-polarised, light settings): from 18 s (20 atoms, 144 k-points) to 80 s (40 atoms, 108 k-points) on 16 vCPUs, summing to 2.9 min.", "r²SCAN relaxation, 2 runs (spin-polarised): 14 s (10 atoms, 324 k-points, 6 steps) and 72 s (20 atoms, 338 k-points, 5 steps) on 16 vCPUs (AMD EPYC).", "r²SCAN single point, 4 runs (10 atoms): from 13 s (288 k-points, light settings) to 39 s (676 k-points, spin-polarised) on 4 vCPUs (AMD EPYC), summing to 98 s.", "r²SCAN single point, 3 runs (spin-polarised): from 14 s (20 atoms, 144 k-points, light settings) to 66 s (40 atoms, 72 k-points, light settings) on 16 vCPUs (AMD EPYC), summing to 2.0 min.", "r²SCAN single point with band energies (20 atoms, 338 k-points, bands at 126 k-points, spin-polarised): 71 s on 16 vCPUs (AMD EPYC).", "Together these used 2.1 vCPU-hours."]}}